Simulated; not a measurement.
{"formula": "Fe2TeO6", "space_group": "P4_2/mnm", "property": "band gap", "method": {"name": "HSE06, without phonons or spin–orbit coupling, but for the values that name the coupling", "program": "dft", "known_error": "In our tests on 44 magnetic insulators of 3d metals, HSE06 missed the measured gap, mostly an edge of absorption, by 0.7 eV on average, and was usually too wide."}, "notes": ["HSE06's band edges were sought on its k-mesh, at points where the ground state's bands lie at or near their edges, and where its own levels pointed to a narrower gap. So a place that symmetry doesn't fix is usually taken from those bands, and is only rough.", "Excitations within a partly filled d shell can absorb light far below this gap.", "That is with the moments along c, and is only an estimate, since a magnet's band edges may be other states in the two methods.", "Coordinates of k are in the reciprocal axes of the conventional cell.", "The remaining notes are on the crystal's structure and ground state.", "r²SCAN+U can choose the wrong magnetic order, or give one to a crystal that really has none."], "structure": {"cell": {"a": 4.618, "c": 9.125}, "sites": [["Fe", "4e", 0, 0, 0.3348], ["Te", "2a", 0, 0, 0], ["O", "4f", 0.2961, 0.2961, 0], ["O", "8j", 0.3077, 0.3077, 0.3396]], "relaxed_in": "r²SCAN+U (U = 2.5 eV on Fe)", "starting_structure": "a measured one from the Crystallography Open Database"}, "values": {"band_gap_eV": 3.31, "gap_type": "indirect", "valence_top_at": "Γ", "conduction_bottom_at": "near k = (0.5, 0.5, 0.33)", "least_direct_gap_eV": 3.34, "least_direct_gap_at": "Γ", "band_gap_with_spin_orbit_eV": 3.31, "sizes_of_the_largest_moments_within_atomic_spheres_μB": {"Fe": 4.06}}, "measured": ["Measured: ordered moment 4.19 μB (powder, for Fe, 4.2 K, neutron diffraction).", "Measured: ordered moment 4.35 μB (for Fe, roughly, at 3 K, by neutron diffraction, on a polycrystal).", "Measured: ordered moment 4.35 μB (for Fe, 3 K, neutron powder diffraction)."], "ground_state": {"method": "r²SCAN+U", "program": "dft", "energy_above_hull_meV_per_atom": 0, "band_gap_eV": 2.25, "band_gap_with_spin_orbit_eV": 2.25, "magnetic_order": "antiferromagnetic"}, "notes_on_the_results": {"notes": ["Spin–orbit coupling doesn't change the gap in r²SCAN+U on this structure, and so is taken not to change HSE06's."]}, "run_times": {"this_property": ["HSE06 single point with band energies (18 atoms, 75 k-points, bands at 5 k-points, spin-polarised): 7.3 min on 16 vCPUs (Intel Xeon)."]}}